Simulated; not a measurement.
{"step": "SiH3Cl* → SiH3* + Cl*", "covered_by": "iPr-amd*, 2 in the cell, or 1.3 a nm²", "abbreviations": {"iPr-amd": "N,N'-diisopropylacetamidinate, C8H17N2"}, "face": "NiSi(111)", "about": "Part of a network of reactions for the thermal atomic layer deposition of NiSi on itself. The slab was cut from the crystal at rev-vdW-DF2's lattice (a = 5.156, b = 3.364, c = 5.600 Å), and is 8.2 Å thick, with its lowest 57% of atoms held and Ni and Si outermost. In rev-vdW-DF2 it had the lowest surface energy, by only 1 to 3%, of 39 endings of 9 low-index faces that aren't polar, each in its smallest cell, at chemical potentials midway between those of the film's equilibria with its two neighbouring solids. In rev-vdW-DF2's tests of this slab with Cl, CO and an adatom, a finer k-mesh than the energies' moved an energy of adsorption by up to 0.01 eV (0.8%), a wider cell (where the site was the same) by 0.009 eV (0.7%), and more held layers by 0.03 eV (2.3%), where the percentages are of those energies' mean size.", "method": "Plane-wave PAW DFT in our DFT code. rev-vdW-DF2 made the structures and vibrations, from starts that learned potentials proposed, and r²SCAN+rVV10, optB88-vdW and RPBE are single points on those structures. optB88-vdW is close kin to rev-vdW-DF2, so their agreement shows little. RPBE has no dispersion, so it binds large fragments too weakly, to the slab and to each other. A star marks what is adsorbed. Energies are electronic, with no zero-point energy unless they say so. PET-MAD ran with D3 dispersion. The slab is Ni56Si64, with its lowest 68 atoms held, in a cell of 1.54 nm² by 25 Å, with a dipole correction. Its k-mesh is 2×2 shifted for structures and 3×3 shifted for energies, which are extrapolated from a Gaussian smearing of 0.2 eV. Each energy had a search for lower electronic states. rev-vdW-DF2's also tested for a magnet, and the other methods have spin only where it found one. In a bond or a structure the slab's atoms are marked (s) and the layer's (l), and z is from the slab's highest atom under the layer alone. Atoms count as bonded within 1.22 times the sum of their covalent radii plus 0.1 Å, and hollows of different stacking aren't told apart. Wavenumbers are with the slab held still, so by the reduced mass the stretch of a bond to one of its atoms is too low, by up to about half where that atom is much the lighter. The layer is held still too, so the stretch of a heavy atom's bond to one of its light atoms can be several times too low. The layer's copies are spectators, and whatever the equation names is added to them. Every structure has that same count, which stay whole on the slab but are arranged anew, and its energy is taken against the layer alone, as its own search arranged it, which needn't be the lowest way. What is added can squeeze the spectators into the rest of a small cell, which can cost more than on a wide face at this coverage. Only a metal atom that is added, bare or in a complex, may bond to spectators, and not if one of its ligands is their like. Any other bond to one counts as another species, and so as another step. Whether such a layer would form, or last at a process's temperature, isn't tested here. Each reactant and product is at its lowest found, in a cell of its own with the whole layer. But SiH3Cl* was sought by landing the free molecule, so a lower form may lie behind a barrier. A path may pass through such a form, and the values still count from the given one.", "the_layer_alone_in_rev-vdW-DF2": {"copies_by_their_bonds": {"N to 1 Ni; N to 1 Si": 2}}, "search": "The learned potential PET-MAD began 18 scans and 40 guesses with the bonds half made, tried tops in 112 further arrangements of the spectators, and refined the lowest. DFT tried 3 of its lowest paths, and a lower one may exist. Moves between sites, of the spectators too, are taken to be faster than the step.", "known_errors": ["Against 15 barriers of small molecules on Ru, Rh, Ir and NiAl, derived from measurements (three are those of functionals that match molecular beams, one of them RPBE), the mean absolute error was 0.41 eV (46% of the mean size) in rev-vdW-DF2, 0.50 (55%) in r²SCAN+rVV10, 0.35 (39%) in optB88-vdW and 0.16 (18%) in RPBE. On average rev-vdW-DF2 put the 7 from the gas 0.56 eV (77%) too low, the 5 splittings on the surface 0.29 eV (31%) too low and the 3 recombinations 0.28 eV (22%) too high. In rev-vdW-DF2, 29 differences between them of over 0.2 eV (0.87 on average) were 58% off, and 86% had the right sign. So rev-vdW-DF2 missed our pass mark (0.2 eV and 25%, with differences under 50% off and 85% right in sign). RPBE met it. Trends between faces are barely tested. No measured case had a halogen, a precursor or a large ligand, or was on Mo or a silicide.", "That check is of clean faces. Among spectators only two values were checked, water's binding among O on Ru and CO's barrier to burning among O on Rh (with 0.44 of a layer, against the measured 0.5), and the mean absolute error was 0.18 eV (20% of the mean size) in rev-vdW-DF2, 0.33 (37%) in r²SCAN+rVV10, 0.18 (21%) in optB88-vdW and 0.27 (30%) in RPBE. These are too few for a pass.", "A lower arrangement may exist. A fragment that is no step's reactant has seldom had such a start.", "Of 161 random states and tops on covered faces, a search twice as long from another seed found one lower by over 0.1 eV for 29 (18%), by 1.12 eV at most, and only a higher one for 25. It found one for 1 of the 2 that had none.", "In 14 random cases with no spin in the narrower cells, VASP's r²SCAN+rVV10 gave the saddles' heights over their two ends within 0.008 eV of this program's on average (1.0% of their mean size), and 0.04 eV at worst."], "outcome": "On the lowest proposed path DFT couldn't converge this step's saddle, so the barrier is only an estimate, which may be too high or too low. The top is no stationary point: DFT relaxed it with its reacting coordinates held where PET-MAD's path was highest, and with springs on any other bond within the adsorbate that was about to part. ", "top_above_the_reactants_eV": {"clean": {"r²SCAN+rVV10": 0.44, "optB88-vdW": 0.55, "RPBE": 0.61}}, "top_above_the_free_molecule_eV": {"clean": {"r²SCAN+rVV10": 0.08, "optB88-vdW": 0.14, "RPBE": 0.79}}, "top_above_the_products_eV": {"clean": {"r²SCAN+rVV10": 1.97, "optB88-vdW": 1.85, "RPBE": 1.88}}, "reaction_energy_eV": {"covered": {"rev-vdW-DF2": -1.11, "r²SCAN+rVV10": -1.35, "optB88-vdW": -1.08, "RPBE": -0.86, "range": "0.49 eV, 45% of their mean size (0.27 eV without RPBE)", "signs": "agree"}, "clean": {"rev-vdW-DF2": -1.33, "r²SCAN+rVV10": -1.53, "RPBE": -1.27}}, "in_rev-vdW-DF2": {"apart": {"SiH3Cl*": "it lies clear of the slab", "Cl*": "Cl to 1 Si", "SiH3*": "Si to 1 Si"}, "at_the_top": {"bonds_to_the_slab_Å": {"Si1–Ni(s)": [2.28], "Si1–Si(s)": [2.58], "H3–Ni(s)": [1.54], "Cl5–Si(s)": [2.7]}, "own_bonds_Å": {"Si1–H2": 1.5, "Si1–H3": 1.77, "Si1–H4": 1.5, "Si1–Cl5": 2.33}, "bader_charge_e": -0.3, "bader_charges_e": {"Si1": 2.0, "H2": -0.64, "H3": -0.32, "H4": -0.63, "Cl5": -0.7}, "work_function_eV": {"the_layer_alone": 3.34, "with_it": 3.53}, "wavenumbers_cm-1": "68i 74 77 170 192 272 393 478 641 730 825 890 1686 2063 2098", "to_the_nearest_spectators_Å": ["Cl5–H(l) 2.83", "Si1–H(l) 3.48"]}}, "notes": ["Some of the clean face's values are from a cell of another width.", "The two faces' tops are bound in unlike ways, so their difference includes a change of path.", "In RPBE the reactant lies above the free molecule at this structure, so barriers and rates from that state mean little there."], "doubts": ["Some of these results are doubtful; see the notes after them."], "notes_on_the_results": {"doubts": ["In rev-vdW-DF2 1 of 5 starts of SiH3Cl* didn't stay as they were. The lowest of those became SiH2Cl* + H*, 0.39 eV above the given state, which may be short-lived."]}, "run_times": ["a search for a fragment's layers with the learned potential PET-MAD (228 atoms): 4,192 s on 16 vCPUs (AMD EPYC).", "anneals by molecular dynamics, and relaxations with a learned potential, and not DFT (174 atoms): 88 s on one shared H100.", "relaxations with a learned potential, and not DFT (174 atoms): 2 s on one shared H100.", "rev-vdW-DF2 relaxation of a slab in our DFT code, 4 runs (174 atoms): 318 to 653 s each on 16 vCPUs (AMD EPYC).", "rev-vdW-DF2 single point on a slab in our DFT code, with a search for lower electronic states, 4 runs (174 to 179 atoms): 63 to 1,971 s each on 16 vCPUs (AMD EPYC, Intel Xeon).", "a search for a fragment's poses with the learned potential PET-MAD (125 atoms): 343 s on 16 vCPUs (AMD EPYC).", "a search for a step's saddles with the learned potential PET-MAD, 2 runs (125 to 179 atoms): 2,229 to 3,420 s each on 16 vCPUs (AMD EPYC).", "a search for a fragment's poses among spectators with the learned potential PET-MAD (179 atoms): 1,665 s on 16 vCPUs (AMD EPYC).", "rev-vdW-DF2 search for a saddle and its ends in our DFT code, with the learned potential PET-MAD choosing the steps (179 atoms): 6,495 s on 16 vCPUs (AMD EPYC).", "r²SCAN+rVV10 single point on a slab in our DFT code, with a search for lower electronic states, 2 runs (174 to 179 atoms): 299 to 684 s each on 16 vCPUs (AMD EPYC, Intel Xeon).", "optB88-vdW single point on a slab in our DFT code, with a search for lower electronic states, 2 runs (174 to 179 atoms): 195 to 214 s each on 16 vCPUs (AMD EPYC, Intel Xeon).", "RPBE single point on a slab in our DFT code, with a search for lower electronic states, 2 runs (174 to 179 atoms): 100 to 218 s each on 16 vCPUs (AMD EPYC, Intel Xeon).", "rev-vdW-DF2 force constants of an adsorbate by finite differences in our DFT code (179 atoms): 1,048 s on 16 vCPUs (Intel Xeon)."]}